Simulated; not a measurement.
{"formula": "Li6OCl4", "space_group": "R-3c", "property": "electric field gradients and quadrupole couplings", "method": {"name": "r²SCAN", "program": "dft", "known_error": "In our tests on 74 crystals, 83 quadrupole couplings of various elements lay typically 10% from the measured ones, and within 25% four times in five, though small ones can be far off."}, "notes": ["The gradients are for atoms at rest. Vzz is the tensor's principal value of largest size. A coupling is the size of eQVzz/h, for the isotope's tabulated quadrupole moment Q (Stone, IAEA, INDC(NDS)-0833, 2021). A site's number counts its element's sites in the structure's order.", "The remaining notes are on the crystal's structure and ground state.", "The gap in r²SCAN is typically 20 to 30% too narrow, by our tests."], "values": {"sites": {"Li": {"Vzz_1e21_V_per_m2": -0.31, "asymmetry": 0.22, "isotope": "7Li", "quadrupole_coupling_size_MHz": 0.303, "highest_NQR_line_MHz": 0.153}, "O": {"Vzz_1e21_V_per_m2": -1.9, "asymmetry": 0.0, "isotope": "17O", "quadrupole_coupling_size_MHz": 1.18, "highest_NQR_line_MHz": 0.353}, "Cl1": {"Vzz_1e21_V_per_m2": 1.12, "asymmetry": 0.0, "Vzz_axis": "along c", "isotope": "35Cl", "quadrupole_coupling_size_MHz": 2.22, "highest_NQR_line_MHz": 1.11}, "Cl2": {"Vzz_1e21_V_per_m2": -1.76, "asymmetry": 0.78, "Vzz_axis": "at right angles to c", "isotope": "35Cl", "quadrupole_coupling_size_MHz": 3.48, "highest_NQR_line_MHz": 1.91}}}, "structure": {"cell": {"a": 9.797, "c": 12.017}, "sites": [["Li", "36f", 0.0339, 0.1701, 0.4075], ["O", "6b", 0, 0, 0], ["Cl", "6a", 0, 0, 0.25], ["Cl", "18e", 0.3534, 0, 0.25]], "relaxed_in": "r²SCAN", "starting_structure": "a guess, made by putting other elements into another crystal's structure, and relaxing or resizing it with learned potentials"}, "ground_state": {"method": "r²SCAN", "program": "dft", "energy_above_hull_meV_per_atom": 48, "magnetic_order": "none"}, "notes_on_the_results": {"notes": ["By Löwdin's projections, Cl1's p orbital along the axis of Vzz holds 1.91 electrons, and the two across it 1.93 each on average; Cl2's p orbital along the axis of Vzz holds 1.92 electrons, and the two across it 1.91 each on average. These counts move charge from anions to cations, so they compare only between sites with like neighbours, and to about 0.03 electron. In our tests an imbalance of under 0.2 electron followed the gradient poorly."]}, "run_times": {"this_property": ["r²SCAN single point with electric field gradients (22 atoms, 108 k-points): 14 s on 4 vCPUs (Intel Xeon).", "r²SCAN single point (22 atoms, 108 k-points): 20 s on 4 vCPUs (Intel Xeon).", "Together these used 2.3 vCPU-minutes."]}}